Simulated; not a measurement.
{"formula": "Ca2RuPtSn4", "space_group": "Amm2", "property": "optical response and colour of a metal", "method": {"name": "r²SCAN", "program": "dft", "known_error": "In our tests on 21 metals, its reflectance near 633 nm missed the measured one by 4 percentage points in the median, but by 19 to 28 in copper, TiN and AuAl₂, and in an earlier test by 38 in VN."}, "notes": ["The spectrum is that of independent particles, without local fields or spin–orbit coupling. The free electrons' damping isn't calculated, but taken as 0.1 eV. The transitions between bands are smeared by 0.1 eV, and their lifetimes, which would smooth peaks and dips, are left out.", "A reflectance is a flat surface's at normal incidence, and the colour is that of its mirror reflection in daylight. They and ε are means over polarisations. The film is free-standing and has that mean ε, and the sunlight is AM1.5G. The sphere is far smaller than the wavelength, and a value for a range is a mean over photon energy. The dip is the lowest clear local minimum from 390 to 750 nm, and its place is only rough.", "The lowest plasmon is taken as the first energy at which ε₁ rises through zero with an ε₂ under 2, or under 5 if that zero is sharp. The strongest peak of energy loss can lie far higher. Over 8 eV ε₁ often grazes zero, so the plasmon can be many eV wide, and another zero could have counted. Its energy hasn't been tested against measurement."], "structure": {"cell": {"a": 7.571, "b": 4.352, "c": 10.93}, "sites": [["Ca", "2a", 0, 0, 0], ["Ca", "2b", 0.5, 0, 0.1344], ["Ru", "2a", 0, 0, 0.2767], ["Pt", "2b", 0.5, 0, 0.8552], ["Sn", "4c", 0.1994, 0, 0.7104], ["Sn", "4c", 0.2934, 0, 0.422]], "relaxed_in": "r²SCAN", "starting_structure": "a calculated one from the Open Quantum Materials Database"}, "values": {"unscreened_plasma_energy_of_free_electrons_eV": 3.68, "least_unscreened_plasma_energy_over_polarisations_eV": 3.15, "polarisation_of_plasmon_and_onset": "along b", "lowest_plasmon_eV": 14.57, "interband_onset_eV": null, "reflectance_percent": {"450 nm": 51, "550 nm": 48, "633 nm": 45, "650 nm": 45}, "permittivity_at_633_nm": {"ε1": 4.9, "ε2": 15}, "dip_in_reflectance": {"wavelength_nm": 670, "reflectance_percent": 45}, "interband_ε2": {"0.5 eV": 54, "0.75 eV": 33, "1 eV": 21, "1.25 eV": 24, "1.5 eV": 18, "2 eV": 15, "3 eV": 13, "5 eV": 8.3}, "colour_CIELAB": {"L*": 75, "a*": -2, "b*": -3, "C*": 4}, "sunlight_absorbed_by_an_opaque_piece_percent": 46, "daylight_through_a_10_nm_film_percent": 26, "width_of_hyperbolic_range_eV": 0.0, "absorption_of_a_small_sphere_in_water_um2_per_um3": {"400 to 700 nm": 15, "700 to 1350 nm": 7.1}, "mean_interband_ε2_from_800_to_2500_nm": 27}, "ground_state": {"method": "r²SCAN", "program": "dft", "energy_above_hull_meV_per_atom": 9, "magnetic_order": "none"}, "notes_on_the_results": {"notes": ["The free electrons' plasma energy is 3.68 eV (3.3 along a, 4.4 along b and 3.1 along c). The plasmon is given for light polarised along b, where the crystal conducts best. That polarisation's ε₁ first rises through zero at 1.72 eV, but with an ε₂ of 11 that is too damped to count as a plasmon. The lowest zero that is sharp, or has little loss, is the plasmon at 14.57 eV.", "Up to 8 eV, the mean ε₂ of the transitions between bands has a local peak of 19 at 2.4 eV. For light polarised along b, the ε₂ of the transitions between bands is already over 1 at 0.3 eV, the lowest energy that is looked at, so no onset is given. A clear window, in which it stays under 1 just above the plasmon, is looked for only where the plasmon lies under 5 eV.", "At 633 nm, depending on the polarisation, it reflects 47% along a, 41% along b and 47% along c, a contrast of 6 points.", "The absorption of a small sphere of it in water has no strong, clear peak between 0.5 and 5 eV, but rises to 63 μm² per μm³ by 5 eV. The sphere's plasmon needs ε₁ near −3.5 and a small ε₂.", "From 2.47 eV to 4.74 eV, ε₁ is negative for one polarisation and positive for another, and that is the widest of several such stretches. But to count as hyperbolic it has to be larger in size than ε₂ in both, and no such range is 0.05 eV wide. Within that stretch it comes nearest at 3.80 eV, where ε is −4.9 + 12i along a, 2.4 + 9.3i along b and 0.50 + 9.2i along c."]}, "run_times": {"this_property": ["r²SCAN single point with independent-particle optics (8 atoms, 320 k-points, 80-point k-mesh for the optics, 127 bands, k·p interpolation between the k-points): 1.8 min on 4 vCPUs (AMD EPYC)."]}}